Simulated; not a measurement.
{"formula": "NaLi2BP2O8", "space_group": "P-1", "property": "Seebeck coefficient against doping and temperature", "of": {"carriers": "holes"}, "method": {"name": "Boltzmann equation at a constant relaxation time, on r²SCAN's bands with spin–orbit coupling", "program": "The DFT code and BoltzTraP2 26.3.1", "known_error": "In our only tests with gaps over 1 eV in r²SCAN, on three oxides and TiCoSb, whose gaps reach 2.2 eV, it fell short of all 14 measured coefficients, typically by a third."}, "notes": ["BoltzTraP2 interpolated the bands from 161 k-points that symmetry leaves distinct, and misses further points near the edges by about 1 meV.", "Each mass is that of one parabolic band with as many holes and the same conductivity or Seebeck coefficient.", "The values without an axis are for grains of all orientations side by side. In so low a symmetry the axes are the conductivity's principal ones, which are found anew at each doping and temperature.", "While one sign of carrier conducts, the coefficient depends on how the relaxation time changes with energy, and not on its length. The second set of values has scattering in proportion to the density of states, which in doped crystals missed measurements by more, nearly always falling short, and sometimes had the wrong sign.", "Doping only moves the Fermi level in the static crystal's bands, which is crude at 10²¹ per cm³. Phonon drag and polarons are left out, and whether the crystal can be so doped or so heated isn't calculated.", "The remaining notes are on the crystal's structure and ground state.", "The gap in r²SCAN is typically 20 to 30% too narrow, by our tests."], "caution": "Some of these results are doubtful; see the notes after them.", "values": {"net_doping_per_cm3": [1e+18, 1e+19, 1e+20, 1e+21], "seebeck_coefficient_microvolt_per_K": {"300 K": [678, 480, 284, 112], "600 K": [768, 570, 372, 182], "900 K": [817, 618, 420, 226]}, "seebeck_coefficient_with_scattering_by_density_of_states_microvolt_per_K": {"300 K": [618, 420, 225, 54], "600 K": [708, 510, 312, 123], "900 K": [763, 565, 367, 172]}, "seebeck_coefficient_by_axis_microvolt_per_K": {"best conducting": {"300 K": [686, 488, 292, 120], "600 K": [773, 575, 378, 186], "900 K": [818, 620, 421, 226]}, "second": {"300 K": [665, 467, 270, 89], "600 K": [749, 551, 354, 164], "900 K": [806, 607, 409, 216]}, "third": {"300 K": [669, 471, 275, 123], "600 K": [782, 584, 387, 201], "900 K": [835, 637, 439, 245]}}, "conductivity_over_relaxation_time_1e18_per_ohm_m_s": {"300 K": [0.0058, 0.058, 0.56, 4.3], "600 K": [0.0035, 0.035, 0.34, 2.9], "900 K": [0.0023, 0.023, 0.23, 2.1]}, "conductivity_over_relaxation_time_by_axis_1e18_per_ohm_m_s": {"best conducting": {"300 K": [0.011, 0.11, 1.0, 8.5], "600 K": [0.0067, 0.067, 0.66, 5.8], "900 K": [0.0045, 0.045, 0.45, 4.1]}, "second": {"300 K": [0.0051, 0.051, 0.49, 3.4], "600 K": [0.0026, 0.026, 0.26, 2.1], "900 K": [0.0016, 0.016, 0.16, 1.4]}, "third": {"300 K": [0.0017, 0.017, 0.16, 1.1], "600 K": [0.001, 0.01, 0.1, 0.89], "900 K": [0.00073, 0.0073, 0.073, 0.67]}}, "fermi_level_below_the_valence_band_top_eV": {"300 K": [-0.15, -0.09, -0.02, 0.06], "600 K": [-0.36, -0.24, -0.12, 0.01], "900 K": [-0.6, -0.42, -0.24, -0.05]}, "conductivity_mass_in_electron_masses": {"300 K": [4.9, 4.9, 5.0, 6.5], "600 K": [8.1, 8.1, 8.3, 9.6], "900 K": [12, 12, 12, 14]}, "seebeck_mass_in_electron_masses": {"300 K": [4.2, 4.2, 4.2, 4.1], "600 K": [4.2, 4.2, 4.2, 4.1], "900 K": [4.1, 4.1, 4.1, 4.0]}, "highest_power_factor_over_relaxation_time_1e10_W_per_m_K2_s": {"300 K": 6.2, "600 K": 9.8, "900 K": 10}, "doping_at_that_power_factor_per_cm3": {"300 K": 4e+20, "600 K": 1e+21, "900 K": 1e+21}, "seebeck_coefficient_at_that_power_factor_microvolt_per_K": {"300 K": 169, "600 K": 182, "900 K": 226}, "gap_of_these_bands_eV": 6.77}, "structure": {"cell": {"a": 5.422, "b": 7.381, "c": 7.983, "alpha": 76.73, "beta": 70.82, "gamma": 87.43}, "sites": [["Na", "2i", 0.2458, 0.1185, 0.2435], ["Li", "2i", 0.1905, 0.4984, 0.3575], ["Li", "2i", 0.3563, 0.4683, 0.9038], ["B", "2i", 0.2489, 0.0469, 0.7339], ["P", "2i", 0.1224, 0.7731, 0.0465], ["P", "2i", 0.3543, 0.7502, 0.5542], ["O", "2i", 0.0034, 0.8622, 0.2163], ["O", "2i", 0.0867, 0.2865, 0.0161], ["O", "2i", 0.1437, 0.6243, 0.555], ["O", "2i", 0.2243, 0.9348, 0.6074], ["O", "2i", 0.3001, 0.6213, 0.0961], ["O", "2i", 0.3032, 0.9322, 0.8935], ["O", "2i", 0.4672, 0.1827, 0.649], ["O", "2i", 0.487, 0.3347, 0.3243]], "relaxed_in": "r²SCAN", "starting_structure": "a measured one from the Crystallography Open Database"}, "ground_state": {"method": "r²SCAN", "program": "dft", "energy_above_hull_meV_per_atom": 0, "magnetic_order": "none"}, "notes_on_the_results": {"notes": ["The bands have a gap of 6.77 eV, against a gap of 6.77 eV without spin–orbit coupling.", "Within 0.3 eV of their top, the valence bands have maxima at Γ (one valley), at the zone-boundary point k = (0, 0.5, 0) (one valley, 0.09 eV lower), at the zone-boundary point k = (0, 0, 0.5) (one valley, 0.21 eV lower) and at the zone-boundary point k = (0, 0, 0.5) (one valley, 0.24 eV lower). Here k is in the reciprocal axes of the conventional cell. Valleys with a barrier of under 15 meV between them count as one.", "The highest power factor is sought among the dopings of 10¹⁷ to 10²¹ per cm³ that give the coefficient the carriers' own sign, and leave the Fermi level within 0.5 eV of the gap. At 600 and 900 K it is still rising at one of those limits."]}, "run_times": {"this_property": ["r²SCAN+SOC single point with band energies, 3 runs (28 atoms, 45 k-points): from 21 s (bands at 7 k-points) to 82 s (bands at 74 k-points) on 16 vCPUs (AMD EPYC), summing to 2.6 min.", "BoltzTraP2, band interpolation and Boltzmann transport (28 atoms, 13 bands, 161 irreducible k-points): 7 s on 4 vCPUs (Intel Xeon).", "BoltzTraP2, band interpolation and search for valleys (28 atoms, 13 bands, 161 irreducible k-points): 3 s on 4 vCPUs (Intel Xeon).", "Together these used 43 vCPU-minutes."]}}